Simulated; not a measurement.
{"material": "amorphous Zn₅₁Sn₄₉ oxide", "nominal_atomic_percent": {"O": 59.84, "Sn": 19.68, "Zn": 20.48}, "how_its_cells_were_made": "The learned potential PET-MAD-S 1.6 cooled 6 melts of about 102 atoms (starting temperature 3200 to 3700 K) at 70 to 82 K/ps, with its pressure corrected to DFT's, to 45% of their starting temperature, and then to 300 K in a few ps. VASP, in r²SCAN+rVV10 without spin, then relaxed each glass's atoms and volume at 0 K. Springs kept the hot anions from pairing. So fast a quench leaves more disorder than a real glass has, and the composition may really crystallise or unmix.", "cells": 6, "density": {"method": "The volume that VASP's r²SCAN+rVV10 gave after the learned potential's quench.", "known_error": "It was 4% from the measured density (root mean square) in 45 oxide glasses and dense films.", "g_per_cm3": 6.2}, "thermal_conductivity": {"method": "Calculated by the harmonic theory of Allen and Feldman, in r²SCAN+rVV10 without spin, by our plane-wave PAW DFT code. That relaxed each cell's atoms again at its volume, to 0.003 eV/Å, and found its force constants by perturbation theory, at 500 eV and Γ. They were interpolated to 4×4×4 wavevectors, with the long-ranged forces of the Born charges. A mode's diffusivity sums its couplings to the others by the heat flux, and we gave that sum's delta function a Gaussian's standard deviation of 0.95 to 1 meV, which is four spacings of the lower half of the modes. The modes have Bose–Einstein statistics, and the structure is frozen at every temperature. Anharmonicity, the long free paths of sound waves, any electrons' heat and a film's interfaces are left out.", "known_error": "It usually reads low, and it failed its check on films. For about 55 bulk oxide glasses at room temperature, it gave a median 0.8 of the measured value, and 0.65 to 1.1 for eight in ten. About a quarter of those were measured as diffusivities, which we multiplied by our own heat capacities. For 19 oxide and nitride films the median was 0.8 too, but that range was 0.5 to 1.6, and it predicted the changes between one laboratory's films no better than assuming none. In–Zn and In–Ga–Zn oxides read 0.45 to 0.75, and no oxide of Hf or Zr could be checked. Other temperatures are nearly unchecked, and the cold values can be much lower still, as Si₃N₄'s was at 100 K.", "numerical_tests": "In tests on three to fourteen oxide cells each, other k-points, a higher cutoff or HSE06 moved the value at 300 K by under 2%. Twice the atoms moved Al₂O₃'s by 2%, and SiO₂'s by −1 ± 8%. VASP's force constants, with our own sum, agreed within 3% in two cells.", "cautions": ["Some of these results are doubtful; see the notes after them."], "at_300_k_w_per_m_k": 0.824, "its_standard_error_over_the_cells": 0.007, "by_cell_at_300_k_w_per_m_k": {"1": 0.805, "2": 0.825, "3": 0.825, "4": 0.848, "5": 0.835, "6": 0.808}, "thermal_diffusivity_at_300_k_mm2_per_s": 0.318, "by_temperature_w_per_m_k": {"100 K": 0.463, "150 K": 0.61, "200 K": 0.709, "250 K": 0.777, "300 K": 0.824, "400 K": 0.882, "500 K": 0.913, "600 K": 0.932}, "notes_on_the_results": {"cautions": ["In cell 4, the Bragg reflections are near or over our limit for a glass, so there may be some crystalline order."]}}, "minimum_thermal_conductivity": {"method": "Cahill and Pohl's formula, for comparison, with the speeds of sound from Voigt's averages of VASP's r²SCAN+rVV10 elastic constants. For those a learned potential proposed how the ions follow a strain.", "known_error": "For about 75 oxides and nitrides, the value at 300 K was a median 1.0 times the measured one, and 0.7 to 1.6 for eight in ten. Such cells' Young's moduli average about a fifth under the measured ones, so the speeds are probably a tenth low.", "longitudinal_and_transverse_speeds_km_per_s": [5.4, 2.74], "at_300_k_w_per_m_k": 0.99, "at_high_temperature_w_per_m_k": 1.1}, "thermodynamics": {"method": "Our harmonic sums over the same r²SCAN+rVV10 modes of our DFT code, at constant volume.", "known_error": "They weren't checked against measurements. They leave out anharmonicity, expansion, the glass transition and the configurational entropy.", "heat_capacity_j_per_g_k": {"100 K": 0.186, "150 K": 0.271, "200 K": 0.336, "250 K": 0.383, "300 K": 0.418, "400 K": 0.462, "500 K": 0.486, "600 K": 0.501}, "vibrational_entropy_at_300_k_j_per_k_and_mole_of_atoms": 21.3, "zero_point_energy_mev_per_atom": 63.9}, "vibrations": {"method": "Our sums over the same harmonic r²SCAN+rVV10 modes and Allen–Feldman diffusivities of our DFT code, with the cells pooled. A participation ratio is 1 where all atoms share a mode's energy equally.", "known_error": "They weren't checked against measurements. In four cells of various glasses, VASP's wavenumbers agreed within about 5 cm⁻¹ (root mean square). So small a cell describes the lowest band poorly, and overstates a localised mode's participation ratio.", "columns": ["per cent of the modes", "their mean diffusivity in mm²/s", "per cent of the conductivity at 300 K", "their mean participation ratio at Γ", "per cent of the infrared intensity at Γ, by the Born charges of every cell"], "by_wavenumber_per_cm": {"0 to 50": [1.5, 0.93, 5.7, 0.14, 0.2], "50 to 100": [8.9, 0.462, 16.4, 0.27, 1.2], "100 to 150": [11.9, 0.404, 18.9, 0.32, 2.1], "150 to 200": [10.1, 0.39, 15.1, 0.38, 4.4], "200 to 250": [9.3, 0.341, 11.7, 0.39, 6.0], "250 to 300": [7.9, 0.247, 6.8, 0.39, 7.5], "300 to 350": [6.0, 0.191, 3.8, 0.3, 8.9], "350 to 400": [5.3, 0.184, 3.0, 0.23, 11.3], "400 to 450": [5.9, 0.216, 3.7, 0.24, 12.5], "450 to 500": [6.4, 0.243, 4.2, 0.25, 14.2], "500 to 550": [6.0, 0.24, 3.5, 0.25, 10.3], "550 to 600": [6.0, 0.229, 3.0, 0.23, 7.7], "600 to 650": [5.4, 0.205, 2.2, 0.2, 5.7], "650 to 700": [4.4, 0.15, 1.2, 0.13, 3.9], "700 to 750": [3.3, 0.097, 0.5, 0.09, 2.6], "750 to 800": [1.2, 0.043, 0.1, 0.04, 0.9], "800 to 850": [0.4, 0.015, 0.0, 0.02, 0.5], "850 to 900": [0.1, 0.001, 0.0, 0.01, 0.0]}}, "dielectric_response": {"method": "Perturbation theory in r²SCAN+rVV10 by our DFT code, on a shifted 2×2×2 mesh, with the ions' part from the harmonic modes at Γ. One soft mode can dominate that part in a cell, so these are medians over every cell.", "known_error": "These weren't themselves checked against measurements. In 356 oxide cells both constants were a median 2% above those of a method in VASP, whose static constant erred by about 25% against measured oxides. That one was 1.6 to 1.8 times too high for five of nine films with much La or Zr, and only 0.4 to 0.6 of the four highest measured constants, those of Nb₂O₅, SrTa₂O₆, LaLuO₃ and a bismuth borate.", "electronic_dielectric_constant": 4.23, "static_dielectric_constant": 14.9, "mean_born_charges_e": {"O": -2.07, "Sn": 4.0, "Zn": 2.19}}, "run_times": ["r²SCAN+rVV10 relaxation, perturbation theory with a field and Allen–Feldman sums in our DFT code, 6 runs (100 to 102 atoms): 612 to 815 s each on 16 vCPUs (AMD EPYC)."]}